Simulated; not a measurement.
{"formula": "BaCrSe3", "space_group": "C222_1", "property": "electric field gradients and quadrupole couplings", "method": {"name": "r²SCAN+rVV10", "program": "dft", "known_error": "In our tests on 74 crystals, none a known magnet or with a U, 83 quadrupole couplings lay typically 10% from the measured ones, but small ones can be far off, and in four salts with nearly degenerate d orbitals Fe's Mössbauer splittings were mostly 1.6 to 3 times too large."}, "notes": ["The gradients are for atoms at rest. Vzz is the tensor's principal value of largest size. A coupling is the size of eQVzz/h, for the isotope's tabulated quadrupole moment Q (Stone, IAEA, INDC(NDS)-0833, 2021). A site's number counts its element's sites in the structure's order.", "The gradients are those of the magnetic state, whose order, uneven filling of the orbitals or slight distortion can give a site a gradient or an asymmetry that the structure's symmetry forbids. Where it makes a site's atoms differ, the largest is given. An NQR line leaves out the hyperfine field of that order, which would split it.", "The remaining notes are on the crystal's structure and ground state.", "Without a U, r²SCAN+rVV10 can turn an insulating sulfide or selenide with moments into a metal, as r²SCAN did GaV₄S₈ in our tests, though most such metals had no gap in HSE06 either.", "r²SCAN+rVV10 can give a metal moments that are too large, or that the real one lacks, and can choose the wrong order."], "caution": "Some of these results are doubtful; see the notes after them.", "values": {"sites": {"Ba": {"Vzz_1e21_V_per_m2": -8.28, "asymmetry": 0.53, "Vzz_axis": "along a (towards a neighbouring Se)", "isotope": "137Ba", "quadrupole_coupling_size_MHz": 47.3, "highest_NQR_line_MHz": 24.7}, "Cr": {"Vzz_1e21_V_per_m2": 2.17, "asymmetry": 0.56, "isotope": "53Cr", "quadrupole_coupling_size_MHz": 7.88, "highest_NQR_line_MHz": 4.14}, "Se1": {"Vzz_1e21_V_per_m2": -10.6, "asymmetry": 0.22}, "Se2": {"Vzz_1e21_V_per_m2": 18.2, "asymmetry": 0.61}}}, "structure": {"cell": {"a": 6.524, "b": 12.712, "c": 5.982}, "sites": [["Ba", "4b", 0, 0.1668, 0.25], ["Cr", "4a", 0.5119, 0, 0], ["Se", "4b", 0, 0.6592, 0.25], ["Se", "8c", 0.2589, 0.4129, 0.2549]], "relaxed_in": "r²SCAN+rVV10", "starting_structure": "a calculated one from the Alexandria database"}, "ground_state": {"method": "r²SCAN+rVV10", "program": "dft", "energy_above_hull_meV_per_atom": 58, "magnetic_order": "antiferromagnetic"}, "notes_on_the_results": {"notes": ["At Cr, Se1 and Se2, a coarser mesh of k-points may change the gradient by up to a quarter, or by 0.04 × 10²¹ V/m² where it is small."]}, "run_times": {"this_property": ["r²SCAN+rVV10 single point with electric field gradients, 2 runs (20 atoms, spin-polarised): 2.1 min (196 k-points) and 3.2 min (392 k-points) on 16 vCPUs (AMD EPYC)."]}}